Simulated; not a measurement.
{"material": "amorphous Si₀.₈Al₀.₂O₁.₆₃N₀.₁₈ on GaN", "family": "amorphous insulators on GaN and silicon carbide", "design": {"channel": "GaN", "host": "Si", "guest": "Al", "share": 0.2, "nitrogen": 0.1}, "what": "one cell of amorphous Si₀.₈Al₀.₂O₁.₆₃N₀.₁₈", "formula": "Al8N8O68Si34", "method": "Quenched from the melt with the learned potential PET-MAD, which also gave the vibrations, and relaxed with its cell in r²SCAN (our DFT code). The gap with vibrations is from one snapshot, so its difference from the gap at rest is noisy. A gap is at Γ. It passes over one filled level for every 20 anions, and up to as many empty ones that are spread over fewer than ten atoms. The optical permittivity is from r²SCAN in VASP.", "check_against_measurements": {"summary": "Barriers for holes were compared with 18 photoemission values from three groups, mostly of simple oxides on GaN. A change of insulator within one group's values was 0.63 eV off, against 1.03 eV for predicting no change, but among the metal oxides alone it was hardly better than predicting no change. Barriers for electrons failed the same check (1.6 eV off, no better than no change), and oxynitrides, the interface's own dipole and the other properties are unchecked.", "properties": {"barrier for holes": {"bar": "missed, with an error in a change of 0.63 eV, where 0.5 was allowed and predicting no change gives 1.03", "least_change_taken_as_resolved": "0.65 eV"}}, "failed": {"barrier for electrons": "an error in a change of 1.63 eV, against a bar of 0.50 and 1.60 for predicting no change"}}, "known_limit": "Against 12 measured cases on GaN and SiC, ten of this method's conduction edges were within about 0.8 eV, as often high as low. MgO's was about 3 eV too low, and that of an oxide of Al and Ti 1.5 eV too high. So a change in the barrier for electrons between insulators was no better than predicting none.", "caveats": ["By our own rule, a cell is partly crystallised if its cations' strongest Bragg peak is over half a perfect crystal's. Glassy ones have 0.15 to 0.4 of it, and some lie between.", "The hybrid's gaps of these glasses can miss those of real films by about 2 eV either way. Silica's is 9.9 eV against a measured 8.9 (Afanas'ev and Stesmans, 2000), and MgO's barriers on GaN are 2.3 eV for holes and 0.1 for electrons, against a measured 1.2 and 2.8 (Supardan and colleagues, 2019)."], "quench_ps": 14.7, "partly_crystallised": false, "density_g_cm3": 2.431, "optical_permittivity_zz": 2.385, "gap_ev": {"r2scan": 4.776, "hse06": 5.788, "dielectric_dependent_pbe0": 8.172, "dielectric_dependent_pbe0_with_vibrations": 7.993}, "cations": {"Al": {"anions_around": 4.0, "median_bond_angstrom": 1.775}, "Si": {"anions_around": 4.0, "median_bond_angstrom": 1.63}}, "largest_force_left_ev_angstrom": 0.024, "structure_from_learned_potential": {"lattice_angstrom": [[11.762, 0.0, 0.0], [0.0, 11.762, 0.0], [0.0, 0.0, 11.762]], "sites_fractional": [["O", 0.6646, 0.603, 0.4097], ["Si", 0.0424, 0.6341, 0.8071], ["O", 0.5963, 0.2391, 0.1465], ["O", 0.2966, 0.4653, 0.8486], ["Si", 0.6719, 0.2794, 0.2545], ["O", 0.0888, 0.1669, 0.7004], ["Si", 0.3823, 0.9727, 0.1421], ["O", 0.7445, 0.3882, 0.2191], ["O", 0.763, 0.8739, 0.5971], ["Al", 0.5487, 0.6378, 0.8966], ["O", 0.1687, 0.3768, 0.0205], ["O", 0.1688, 0.9593, 0.7395], ["N", 0.4578, 0.2751, 0.7427], ["O", 0.8265, 0.5561, 0.5469], ["O", 0.297, 0.6426, 0.6861], ["O", 0.9622, 0.3703, 0.1581], ["O", 0.0971, 0.6627, 0.3802], ["O", 0.5851, 0.3411, 0.3638], ["Si", 0.8761, 0.9293, 0.5481], ["Si", 0.8375, 0.8498, 0.3158], ["O", 0.1238, 0.3138, 0.2683], ["O", 0.4895, 0.8986, 0.1022], ["O", 0.9595, 0.3909, 0.6114], ["O", 0.4823, 0.5295, 0.7784], ["O", 0.2856, 0.1594, 0.6015], ["Si", 0.3637, 0.1019, 0.9319], ["Si", 0.4391, 0.3657, 0.3251], ["O", 0.7061, 0.898, 0.1057], ["Si", 0.4189, 0.868, 0.4938], ["Al", 0.0881, 0.2927, 0.1096], ["O", 0.6164, 0.2478, 0.5777], ["Si", 0.1547, 0.6409, 0.2589], ["O", 0.6364, 0.1149, 0.7479], ["Al", 0.8496, 0.1021, 0.358], ["Si", 0.6489, 0.3509, 0.4972], ["O", 0.4202, 0.4926, 0.3794], ["N", 0.3612, 0.7252, 0.4617], ["Si", 0.3937, 0.6312, 0.3534], ["O", 0.9737, 0.9175, 0.6426], ["Si", 0.0702, 0.4256, 0.6853], ["O", 0.0534, 0.0508, 0.8987], ["O", 0.2057, 0.1109, 0.3185], ["O", 0.3612, 0.8549, 0.6216], ["Si", 0.818, 0.6739, 0.1299], ["O", 0.8559, 0.5527, 0.065], ["Si", 0.3579, 0.5923, 0.7974], ["O", 0.556, 0.8572, 0.5083], ["Si", 0.8364, 0.8674, 0.0769], ["N", 0.4322, 0.0478, 0.8171], ["Si", 0.6364, 0.8288, 0.6156], ["Si", 0.1671, 0.226, 0.5999], ["O", 0.6718, 0.3415, 0.783], ["O", 0.3975, 0.6726, 0.8981], ["O", 0.9111, 0.602, 0.8362], ["N", 0.6877, 0.5555, 0.8962], ["Si", 0.1579, 0.873, 0.2041], ["Si", 0.0276, 0.0359, 0.0332], ["O", 0.123, 0.5822, 0.9091], ["O", 0.1338, 0.7406, 0.1677], ["O", 0.9027, 0.9767, 0.0326], ["O", 0.7842, 0.3513, 0.4726], ["O", 0.8602, 0.0524, 0.4982], ["Si", 0.029, 0.4209, 0.2728], ["Si", 0.4933, 0.3012, 0.0758], ["O", 0.0415, 0.1617, 0.0814], ["N", 0.1471, 0.7897, 0.5745], ["O", 0.8401, 0.9782, 0.2806], ["Si", 0.8122, 0.6191, 0.9287], ["O", 0.4328, 0.3686, 0.1853], ["O", 0.2901, 0.6193, 0.2646], ["Si", 0.1024, 0.1894, 0.3489], ["Si", 0.6405, 0.6898, 0.3079], ["Si", 0.8859, 0.4376, 0.5056], ["N", 0.8857, 0.7822, 0.1968], ["O", 0.5875, 0.8899, 0.7282], ["O", 0.1029, 0.2253, 0.4808], ["O", 0.7762, 0.3551, 0.978], ["O", 0.7102, 0.8032, 0.3445], ["O", 0.3821, 0.2556, 0.3784], ["Al", 0.3682, 0.1542, 0.7216], ["Si", 0.596, 0.2446, 0.7167], ["O", 0.6163, 0.9817, 0.9294], ["Si", 0.6713, 0.4077, 0.9071], ["Si", 0.5976, 0.8808, 0.0219], ["O", 0.1789, 0.3622, 0.6296], ["O", 0.6183, 0.4677, 0.5639], ["O", 0.9642, 0.4429, 0.3896], ["O", 0.4091, 0.213, 0.0049], ["O", 0.5044, 0.6904, 0.2914], ["N", 0.823, 0.7435, 0.9987], ["O", 0.2942, 0.8891, 0.2052], ["O", 0.6495, 0.6883, 0.6245], ["O", 0.1079, 0.8928, 0.3293], ["O", 0.3863, 0.9833, 0.4317], ["O", 0.0922, 0.5257, 0.2155], ["Si", 0.6895, 0.5849, 0.5423], ["Al", 0.0755, 0.7964, 0.4352], ["Al", 0.8278, 0.4072, 0.1024], ["Si", 0.0903, 0.8583, 0.6868], ["O", 0.4167, 0.0784, 0.2192], ["O", 0.9166, 0.8356, 0.4402], ["O", 0.9747, 0.1657, 0.316], ["O", 0.0735, 0.5635, 0.6912], ["N", 0.5366, 0.3887, 0.9668], ["O", 0.5928, 0.7609, 0.9597], ["O", 0.0614, 0.7679, 0.7896], ["Si", 0.5688, 0.0064, 0.8036], ["Al", 0.352, 0.1064, 0.3493], ["O", 0.6998, 0.6409, 0.1923], ["O", 0.3183, 0.0142, 0.0242], ["Al", 0.4449, 0.3915, 0.8375], ["Si", 0.1361, 0.0802, 0.7965], ["Si", 0.2841, 0.7429, 0.5875], ["Si", 0.1638, 0.4492, 0.9067], ["O", 0.2529, 0.1482, 0.8464], ["O", 0.1048, 0.9501, 0.1043], ["O", 0.0768, 0.3863, 0.819], ["O", 0.7309, 0.1804, 0.3206]]}, "structure_after_r2scan": {"lattice_angstrom": [[11.977, -0.01, -0.103], [-0.01, 11.624, -0.041], [-0.103, -0.041, 11.634]], "sites_fractional": [["O", 0.6673, 0.5968, 0.4048], ["Si", 0.0406, 0.633, 0.8093], ["O", 0.5974, 0.2379, 0.1437], ["O", 0.2971, 0.4665, 0.8497], ["Si", 0.6735, 0.2791, 0.2528], ["O", 0.0893, 0.167, 0.7006], ["Si", 0.3851, 0.9692, 0.1445], ["O", 0.746, 0.3885, 0.219], ["O", 0.762, 0.8831, 0.5951], ["Al", 0.5491, 0.6372, 0.9], ["O", 0.1722, 0.3778, 0.0231], ["O", 0.1699, 0.9578, 0.7421], ["N", 0.4552, 0.2755, 0.7358], ["O", 0.8282, 0.5562, 0.5467], ["O", 0.2953, 0.6492, 0.6922], ["O", 0.9615, 0.3706, 0.1555], ["O", 0.1011, 0.6644, 0.3811], ["O", 0.5874, 0.34, 0.3613], ["Si", 0.8775, 0.9325, 0.5501], ["Si", 0.835, 0.8475, 0.3184], ["O", 0.1206, 0.3143, 0.2701], ["O", 0.4944, 0.8957, 0.1136], ["O", 0.9587, 0.3868, 0.6124], ["O", 0.4791, 0.533, 0.7773], ["O", 0.2803, 0.1575, 0.5982], ["Si", 0.3649, 0.0974, 0.9296], ["Si", 0.4429, 0.3659, 0.3246], ["O", 0.7087, 0.9043, 0.1049], ["Si", 0.4192, 0.8699, 0.4964], ["Al", 0.0886, 0.2957, 0.1092], ["O", 0.6134, 0.2443, 0.5735], ["Si", 0.1569, 0.6401, 0.2596], ["O", 0.6296, 0.1136, 0.7474], ["Al", 0.8524, 0.1034, 0.3569], ["Si", 0.6509, 0.3489, 0.4966], ["O", 0.425, 0.4936, 0.3802], ["N", 0.3612, 0.7271, 0.4643], ["Si", 0.3944, 0.6321, 0.3549], ["O", 0.9733, 0.9168, 0.6464], ["Si", 0.0699, 0.4241, 0.6844], ["O", 0.0519, 0.0498, 0.8962], ["O", 0.207, 0.1132, 0.3161], ["O", 0.3611, 0.8605, 0.6239], ["Si", 0.8108, 0.6734, 0.128], ["O", 0.8516, 0.5519, 0.0646], ["Si", 0.3577, 0.5954, 0.8022], ["O", 0.5543, 0.8596, 0.5104], ["Si", 0.8357, 0.8686, 0.0782], ["N", 0.4286, 0.0444, 0.8116], ["Si", 0.6397, 0.8321, 0.6149], ["Si", 0.1641, 0.2244, 0.5984], ["O", 0.6664, 0.3417, 0.7795], ["O", 0.4002, 0.6714, 0.9078], ["O", 0.9119, 0.5995, 0.838], ["N", 0.6867, 0.556, 0.8936], ["Si", 0.161, 0.8736, 0.2033], ["Si", 0.0293, 0.0352, 0.032], ["O", 0.1236, 0.5828, 0.9113], ["O", 0.1362, 0.7396, 0.1664], ["O", 0.9064, 0.9761, 0.0361], ["O", 0.7839, 0.3476, 0.4743], ["O", 0.8674, 0.0573, 0.4995], ["Si", 0.0266, 0.4213, 0.2736], ["Si", 0.4951, 0.3006, 0.0731], ["O", 0.0446, 0.1629, 0.0797], ["N", 0.1479, 0.7922, 0.5754], ["O", 0.837, 0.9766, 0.2822], ["Si", 0.8106, 0.6191, 0.9252], ["O", 0.4364, 0.3684, 0.1837], ["O", 0.2899, 0.6164, 0.2665], ["Si", 0.1011, 0.1864, 0.3457], ["Si", 0.6384, 0.6886, 0.3068], ["Si", 0.8849, 0.4352, 0.5061], ["N", 0.8812, 0.7792, 0.1986], ["O", 0.5922, 0.8872, 0.732], ["O", 0.097, 0.2204, 0.4794], ["O", 0.7723, 0.352, 0.9763], ["O", 0.7101, 0.8012, 0.3477], ["O", 0.385, 0.2576, 0.3799], ["Al", 0.3659, 0.153, 0.7173], ["Si", 0.5907, 0.2438, 0.7131], ["O", 0.6049, 0.9878, 0.9352], ["Si", 0.6692, 0.4073, 0.9053], ["Si", 0.5968, 0.8836, 0.0269], ["O", 0.1761, 0.3631, 0.6255], ["O", 0.6231, 0.4671, 0.5647], ["O", 0.9602, 0.4429, 0.3891], ["O", 0.4111, 0.2109, 0.0022], ["O", 0.504, 0.6917, 0.2947], ["N", 0.8191, 0.7447, 0.9967], ["O", 0.2955, 0.8878, 0.2071], ["O", 0.6566, 0.691, 0.6203], ["O", 0.1081, 0.8951, 0.3276], ["O", 0.3872, 0.9864, 0.4336], ["O", 0.0916, 0.5248, 0.2167], ["Si", 0.6936, 0.5842, 0.5399], ["Al", 0.0755, 0.7994, 0.4347], ["Al", 0.827, 0.4046, 0.1014], ["Si", 0.0895, 0.8574, 0.689], ["O", 0.4149, 0.0801, 0.2196], ["O", 0.917, 0.8357, 0.4422], ["O", 0.976, 0.1606, 0.3089], ["O", 0.0709, 0.5635, 0.6913], ["N", 0.5369, 0.3899, 0.9648], ["O", 0.593, 0.7632, 0.9618], ["O", 0.0594, 0.768, 0.7923], ["Si", 0.5638, 0.0054, 0.8042], ["Al", 0.3509, 0.1085, 0.3498], ["O", 0.6934, 0.6421, 0.1876], ["O", 0.3259, 0.006, 0.0213], ["Al", 0.4448, 0.3923, 0.8337], ["Si", 0.1369, 0.0802, 0.7978], ["Si", 0.2836, 0.7476, 0.5897], ["Si", 0.1675, 0.4499, 0.9076], ["O", 0.2533, 0.1469, 0.8477], ["O", 0.1107, 0.9506, 0.1005], ["O", 0.0812, 0.3843, 0.8189], ["O", 0.7341, 0.1803, 0.3192]]}, "run_times": ["r²SCAN and HSE06 on the channel's crystal in our DFT code (4 atoms): 11 s on 16 vCPUs (Intel Xeon).", "melt, quench and vibrations of the glass with PET-MAD, 6 runs (118 atoms): 1,769 to 3,896 s each on 4 vCPUs (AMD EPYC).", "r²SCAN relaxation of the glass in our DFT code, 6 runs (118 atoms): 90 to 330 s each on 16 vCPUs (AMD EPYC, Intel Xeon).", "levels of the glass in our DFT code, once with HSE06 and twice with dielectric-dependent PBE0, 6 runs (118 atoms): 316 to 517 s each on 16 vCPUs (AMD EPYC, Intel Xeon).", "melt and quench of the insulator on the channel with PET-MAD, 10 runs (303 atoms): 811 to 2,519 s each on 16 vCPUs (AMD EPYC, Intel Xeon).", "r²SCAN relaxation of the stack in our DFT code, 10 runs (393 atoms): 406 to 1,847 s each on 16 vCPUs (AMD EPYC, Intel Xeon)."]}